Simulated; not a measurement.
{"formula": "LaMn9Si4", "space_group": "I4/mcm", "property": "Bader charges", "method": {"name": "r²SCAN, with Bader's analysis of the density", "program": "our DFT code", "known_error": "In our tests on over 100 crystals, our DFT code's and VASP's mean charges of an element differed by 0.01 e in the median, and by about 0.3 e at most, in perchlorates, where our DFT code's match a calculation with all the electrons."}, "notes": ["Sites are numbered by element in the order of the structure's list, and are given only where an element's atoms differ by 0.05 e or more.", "A Bader charge is not an oxidation state: in a salt it's usually smaller, and in an alloy it also counts how the atoms share the space.", "Our own script averages the atoms' charges, and gives any maximum of the density on a bond between two like atoms of a non-metal or metalloid to those atoms.", "Electrons between the atoms, as in an electride, count as an atom's unless the density has a maximum there.", "The remaining notes are on the crystal's structure and ground state.", "r²SCAN can give a metal moments that are too large, or that the real one lacks, and can choose the wrong order.", "r²SCAN's large moments on Mn made several metals' volumes over 5% too large in our tests."], "values": {"mean_charges_e": {"La": 1.52, "Mn": 0.17, "Si": -0.76}, "charges_of_unlike_sites_e": {"Mn1": -0.19, "Mn2": 0.18, "Mn3": 0.25}, "mean_basin_volumes_Å3": {"La": 21.3, "Mn": 12.6, "Si": 16.9}}, "structure": {"cell": {"a": 8.181, "c": 12.113}, "sites": [["La", "4a", 0, 0, 0.25], ["Mn", "4d", 0, 0.5, 0], ["Mn", "16k", 0.0681, 0.1998, 0], ["Mn", "16l", 0.1272, 0.6272, 0.3191], ["Si", "16l", 0.1647, 0.6647, 0.119]], "relaxed_in": "r²SCAN", "starting_structure": "a calculated one from the Alexandria database"}, "ground_state": {"method": "r²SCAN", "program": "our DFT code", "energy_above_hull_meV_per_atom": 39, "magnetic_order": "antiferromagnetic"}, "run_times": {"this_property": ["Our DFT code, r²SCAN single point with Bader charges (56 atoms, 108 k-points, spin-polarised): 2.5 min on 16 vCPUs (AMD EPYC)."]}}